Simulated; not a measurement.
{"formula": "Tl2Te3", "space_group": "Cc", "property": "relaxed structure and ground state", "method": {"name": "vdW-DF2", "program": "VASP 6.6.1", "in_general": "The crystal is relaxed with density functional theory in VASP, a plane-wave PAW code, using vdW-DF2, a nonlocal van der Waals functional, with spin. DFT starts from a learned potential's guess (PET-MAD or PET-OMat) where that lies near the starting structure, and from the starting structure too where the guess goes far. A few collinear magnetic orders are tried wherever a moment survives, and the relaxation keeps the starting symmetry unless such an order lowers it. All this is at 0 K, for perfectly ordered crystals, without zero-point energy, spin–orbit coupling or a Hubbard U. VASP gives the energies, forces and stresses, and our own optimiser moves the atoms and the cell, with the stress corrected for the finite cutoff.", "caveats": ["Spin–orbit coupling, which is left out, may narrow or close this gap. In our tests on 202 insulators with thallium, pooled over methods from PBE and r²SCAN to hybrids and G₀W₀, it took 0.15 eV off the gap in the median, and up to 1.0."]}, "structure": {"cell": {"a": 12.535, "b": 7.226, "c": 10.933, "beta": 121.85}, "sites": [["Tl", "4a", 0, -0.0029, 0], ["Tl", "4a", 0.0746, 0.419, 0.7577], ["Te", "4a", 0.2752, 0.2391, 0.5395], ["Te", "4a", 0.29, 0.3617, 0.145], ["Te", "4a", 0.3253, 0.0491, 0.8007]], "relaxed_in": "vdW-DF2", "starting_structure": "a calculated one from the Materials Project", "before_relaxation": {"space_group": "Cc", "cell": {"a": 12.097, "b": 6.817, "c": 10.457, "beta": 122.33}, "sites": [["Tl", "4a", 0, 0.005, 0], ["Tl", "4a", 0.0784, 0.4161, 0.7489], ["Te", "4a", 0.2714, 0.2302, 0.5261], ["Te", "4a", 0.2907, 0.3603, 0.1401], ["Te", "4a", 0.3293, 0.0441, 0.7971]]}}, "values": {"volume_Å3_per_atom": 42.06, "density_g_per_cm3": 6.25, "formation_energy_eV_per_atom": -0.204, "band_gap_eV": 0.51, "least_direct_gap_eV": 0.65, "magnetic_order": "none"}, "notes_on_the_results": {"notes": ["Relaxed Tl₂Te₃: space group Cc, 10 atoms in the primitive cell, 42.06 Å³ per atom, 6.25 g/cm³", "Neighbours: Tl1 has 7 Te at 3.50 to 4.07 Å and 1 Tl at 3.88 Å [1 more Te at 4.52 Å]. Tl2 has 7 Te at 3.52 to 3.96 Å and 1 Tl at 3.88 Å [1 more Te at 4.28 Å]. Te1 has 2 Te at 2.92 and 3.08 Å (98° apart) and 4 Tl at 3.61 to 3.96 Å. Te2 has 2 Te at 3.08 and 3.33 Å and 6 Tl at 3.50 to 4.07 Å. Te3 has 2 Te at 2.92 and 3.33 Å and 4 Tl at 3.52 to 3.96 Å.", "DFT ends in this structure both from the starting structure and from a learned potential's guess.", "Formation energy: −0.204 eV per atom, from hcp Tl (space group P6_3/mmc) and trigonal Te (space group P3_121).", "Magnetism: no moments survive from a start with parallel spins.", "Band gap (vdW-DF2): 0.51 eV, indirect, from a point near k = (0.19, 0.61, 0.05) to a point near k = (0, 0.4, 0). At their nearest, the two edges' k-points lie 0.22 Å⁻¹ apart. The least direct gap is 0.65 eV, at a point near k = (0, 0.53, 0). Spin–orbit coupling, which is left out, may narrow or close this gap. In our tests on 202 insulators with thallium, pooled over methods from PBE and r²SCAN to hybrids and G₀W₀, it took 0.15 eV off the gap in the median, and up to 1.0. Here k is in the reciprocal axes of the conventional cell."]}, "run_times": {"this_calculation": ["VASP, vdW-DF2 single point, 2 runs (10 atoms, spin-polarised, light settings): 58 s (15 k-points) and 64 s (12 k-points) on 16 vCPUs (Intel Xeon).", "The learned potential PET-OMat, finite-difference Hessian to precondition DFT's relaxation, 4 runs (10 atoms): 8 to 9 s each on 4 vCPUs (Intel Xeon), summing to 34 s.", "VASP, vdW-DF2 relaxation, 4 runs (10 atoms): from 2.8 min (12 k-points, 6 steps) to 10 min (30 k-points, 10 steps) on 16 vCPUs, summing to 27 min.", "VASP, vdW-DF2 single point with band energies (10 atoms, 48 k-points, bands at 225 k-points): 7.7 min on 16 vCPUs (AMD EPYC).", "Together these used 9.7 vCPU-hours."]}}